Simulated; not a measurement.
{"fragment": "cyclo[C(CH2CH3)(SiI)CHCHCHCH]", "formula": "SiC7H9I", "face": "NiSi₂(111)", "about": "Part of a network of reactions for the thermal atomic layer deposition of NiSi2 on itself. The slab was cut from the crystal at rev-vdW-DF2's lattice (a = 5.437 Å), and is 10.9 Å thick, with its lowest 50% of atoms held and Si outermost. In rev-vdW-DF2 it had the lowest surface energy of 18 endings of 9 low-index faces that aren't polar, each in its smallest cell, at chemical potentials midway between those of the film's equilibria with its two neighbouring solids. In rev-vdW-DF2's tests of this slab with Cl, CO and an adatom, a finer k-mesh than the energies' moved an energy of adsorption by up to 0.02 eV (2.5%), a wider cell (where the site was the same) by 0.009 eV (1.1%), and more held layers by 0.01 eV (1.2%), where the percentages are of those energies' mean size.", "method": "Plane-wave PAW DFT. rev-vdW-DF2 made the structures and vibrations, from starts that learned potentials proposed, and r²SCAN+rVV10, optB88-vdW and RPBE are single points on those structures. optB88-vdW is close kin to rev-vdW-DF2, so their agreement shows little, and RPBE has no dispersion, so it binds large fragments too weakly. A star marks what is adsorbed. Each fragment is alone in its cell on a clean face, where a film that grows is crowded and rough. Energies are electronic, with no zero-point energy unless they say so. The slab is Ni36Si72, with its lowest 54 atoms held, in a cell of 1.15 nm² by 30 Å, with a dipole correction. Its k-mesh is 2×2 shifted for structures and 3×3 shifted for energies, which are extrapolated from a Gaussian smearing of 0.2 eV. Each energy had a search for lower electronic states. rev-vdW-DF2's also tested for a magnet, and the other methods have spin only where it found one. Free molecules and solids were relaxed in rev-vdW-DF2 too, in cells and meshes of their own, and each method has one cutoff for them and the slab. Atoms count as bonded within 1.22 times the sum of their covalent radii plus 0.1 Å, and hollows of different stacking aren't told apart. Wavenumbers are with the slab held still, so by the reduced mass the stretch of a bond to one of its atoms is too low, by up to about half where that atom is much the lighter.", "search": "The learned potential PET-MAD relaxed 64 starts, which were made by docking it at random sites. It then tried 32 changes to the lowest. Another learned potential relaxed 96 more starts. DFT relaxed 4 of the proposed structures.", "known_errors": ["Against 9 binding energies of H, O and small molecules on Ru, Rh and Ir, derived from measurements, the mean absolute error was 0.33 eV (29% of the mean size) in rev-vdW-DF2, 0.49 (43%) in r²SCAN+rVV10, 0.33 (29%) in optB88-vdW and 0.29 (25%) in RPBE. In rev-vdW-DF2, all of them were too strong. RPBE's error is mostly that of NH₃ and two alkanes, which it binds too weakly or not at all. In rev-vdW-DF2, 7 differences between them of over 0.2 eV (0.61 on average) were 25% off, and 100% had the right sign. So rev-vdW-DF2 missed our pass mark (0.2 eV and 25%, with differences under 50% off and 85% right in sign). Trends between faces are barely tested. No measured case had a halogen, a precursor or a large ligand, or was on Mo or a compound.", "A random 75 early fragments were searched again, about three times as hard and from another seed. In rev-vdW-DF2 that found a state over 0.1 eV lower (3% of a mean formation energy) in 6 of them, by at most 0.8 eV. The larger ones among them had had about 50 to 65 starts on PET-MAD, where later ones have 112."], "first_starts_that_became_something_else_on_PET-MAD": {"[CH3][CH2][C]12[CH][CH][CH][CH]1[Si]2[I]*": 10, "cyclo[C(CH2CH3)CH(SiI)CHCHCH]*": 4, "[CH3][CH2][C]1[CH][CH][CH]2[Si][CH]12* + I*": 2, "[CH3][CH2][C]1[CH][CH][CH]2[CH]1[Si]2[I]*": 2, "others": 7}, "formation_energy_eV": {"reaction": "7 CH4(g) + SiH4(g) + HI(g) → cyclo[C(CH2CH3)(SiI)CHCHCHCH]* + 12 H2(g)", "rev-vdW-DF2": 4.91, "r²SCAN+rVV10": 5.71, "optB88-vdW": 4.85, "RPBE": 7.64, "range": "2.79 eV, 48% of their mean size (0.86 eV without RPBE)", "signs": "agree"}, "in_rev-vdW-DF2": {"bonded": "Si to 1 Ni and 2 Si; C to 1 Si (×2)", "bonds_to_the_slab_Å": {"Si9–Si(s)": [2.4, 2.54], "Si9–Ni(s)": [2.4], "C11–Si(s)": [1.97], "C13–Si(s)": [2.01]}, "own_bonds_Å": {"C1–C5": 1.53, "C5–C8": 1.54, "C8–Si9": 1.96, "Si9–I10": 2.56, "C8–C11": 1.56, "C11–C13": 1.59, "C13–C15": 1.48, "C8–C17": 1.5, "C15–C17": 1.34}, "bader_charge_e": -0.99, "bader_charges_e": {"C1": 0.01, "C5": 0.06, "C8": -0.55, "Si9": 1.01, "I10": -0.42, "C11": -0.57, "C13": -0.52, "C15": -0.04, "C17": -0.06}, "work_function_eV": {"clean": 4.74, "with_it": 4.39}, "d_band_centre_of_the_bonded_atoms_when_clean_eV": -2.67, "largest_move_of_a_slab_atom_Å": 0.26, "poses_and_their_eV_above_it_on_the_structures_mesh": [["Si to 1 Ni and 2 Si; C to 1 Si (×2)", 0.0], ["Si to 1 Ni and 2 Si; C to 1 Si (×2)", 0.07], ["Si to 1 Ni and 2 Si; C to 1 Si (×2)", 0.3]], "structure_Å": "C1 0.00 0.00 3.25; H2 -0.91 0.01 2.62; H3 -0.18 -0.70 4.08; H4 0.82 -0.42 2.64; C5 0.33 1.40 3.77; H6 -0.50 1.76 4.40; H7 1.22 1.35 4.42; C8 0.62 2.45 2.68; Si9 -0.93 2.73 1.51; I10 -2.82 3.58 3.02; C11 1.88 2.13 1.82; H12 2.45 1.33 2.33; C13 2.78 3.44 1.85; H14 3.80 3.18 2.18; C15 2.08 4.32 2.82; H16 2.48 5.29 3.12; C17 0.91 3.80 3.26; H18 0.23 4.30 3.95; Ni(s) -0.46 2.33 -0.80; Si(s) -2.40 1.22 0.11; Si(s) -0.54 4.60 0.07; Si(s) 1.53 1.34 0.04; Si(s) 3.22 4.36 0.12"}, "run_times": ["a search for a fragment's poses with the learned potential PET-MAD (126 atoms): 465 s on 16 vCPUs (AMD EPYC).", "relaxations with a learned potential, and not DFT (126 atoms): 29 s on one shared H100.", "rev-vdW-DF2 relaxation of a slab, 5 runs (108 to 126 atoms): 33 to 256 s each on 16 vCPUs (AMD EPYC).", "rev-vdW-DF2 single point on a slab, with a search for lower electronic states, 3 runs (108 to 126 atoms): 26 to 467 s each on 16 vCPUs (AMD EPYC).", "r²SCAN+rVV10 single point on a slab, with a search for lower electronic states, 2 runs (108 to 126 atoms): 154 to 227 s each on 16 vCPUs (AMD EPYC).", "optB88-vdW single point on a slab, with a search for lower electronic states, 2 runs (108 to 126 atoms): 47 to 58 s each on 16 vCPUs (AMD EPYC).", "RPBE single point on a slab, with a search for lower electronic states, 2 runs (108 to 126 atoms): 34 to 66 s each on 16 vCPUs (AMD EPYC).", "rev-vdW-DF2 force constants of an adsorbate by finite differences in the DFT code, 3 runs (126 atoms): 582 to 782 s each on 16 vCPUs (AMD EPYC)."]}